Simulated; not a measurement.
{"series": "A molecule breaks one of a surface atom's bonds (the etchant: H₂O; the proton's relay: none; the surface: Si₀.₅Ge₀.₅(100)-(2×1), with one H on each dimer atom; the site: 6; the bond: to *Si (a back bond); the atom's bonds to the solid: 3)", "what_changes": "the atom's end groups", "about": "These values are gathered from the members' own records, and the series may have further members that aren't given here. A pair of members is compared in the methods that have both. The methods disagree on it if two put it in opposite orders, each by more than any stated margin, and it's otherwise too close to tell if one is within that margin. Signs are counted likewise. A percentage is null where the mean size is within the margin. Agreement between methods doesn't show that they're right.", "quantities": [{"quantity": "the barrier from the lowest earlier minimum on the surface to the saddle, in eV", "methods_and_checks": ["Plane-wave PAW DFT on slabs in VASP 6.6.1, with no zero-point terms. A learned potential proposed the structures, r²SCAN+rVV10 converged them, and any other method is a single point on those. Where 17 saddles from the same search were set against experiments, mostly for small molecules on silicon and metals, r²SCAN+rVV10's energy from the gas was off by 0.38 eV on average (70% of their mean size), and too low in 16. Against seven measured activation energies of eliminations from silanes, halodisilanes and germanes in the gas, r²SCAN+rVV10 with zero-point terms was off by 0.18 eV on average (8%), and missed our mark on the changes between like reactions (0.28 eV off, or about 100% of their mean size). On those molecules ωB97M-V (7%) and CCSD(T) (5%) met our marks. The highest step of one atom's removal didn't predict the measured activation energies of eight whole etches of Si and SiO₂, and missed our mark. Three of those, all by halogens or their atoms, had a stage for which no path to a stable product was found, and the other five were off by 0.8 eV on average (about 80%). These checks, and any counts of repeated searches, are from calculations in our DFT code, another code. The quickest 26 of 28 steps that were searched afresh in both codes had the same sort of outcome, though in one a search found only a part of the path. Their r²SCAN+rVV10 barriers and other energies differed by a mean 0.018 eV (under 2%), and by at most 0.05 eV but for two reaction energies (0.13 and 0.28 eV), whose searches probably found different products. The other 2 weren't compared. RPBE has no dispersion term, so can put a state that dispersion binds, as it does a large adsorbed molecule, far too high. The methods' agreement is therefore also counted without it. A value “on a cluster” is a hybrid's on the slab, corrected to the named method on a cluster that is cut from it, and so isn't independent of that hybrid's."], "agreement": {"margin": 0.03, "all methods but RPBE and ωB97M-V on a cluster": {"on_each_pair's_order": {"agree": 0, "disagree": 0, "too_close_to_tell": 1}}, "all methods": {"on_each_pair's_order": {"agree": 0, "disagree": 0, "too_close_to_tell": 1}}, "HSE06-D3(BJ) against r²SCAN+rVV10": {"on_each_pair's_order": {"agree": 0, "disagree": 0, "too_close_to_tell": 1}, "mean_difference": 0.02, "mean_absolute_difference_as_percent_of_the_mean_size": 1.3}, "rev-vdW-DF2 against r²SCAN+rVV10": {"on_each_pair's_order": {"agree": 0, "disagree": 0, "too_close_to_tell": 1}, "mean_difference": -0.065, "mean_absolute_difference_as_percent_of_the_mean_size": 4.2}, "RPBE against r²SCAN+rVV10": {"on_each_pair's_order": {"agree": 0, "disagree": 0, "too_close_to_tell": 1}, "mean_difference": 0.08, "mean_absolute_difference_as_percent_of_the_mean_size": 5.2}, "ωB97M-V on a cluster against r²SCAN+rVV10": {"on_each_pair's_order": {"agree": 0, "disagree": 0, "too_close_to_tell": 1}, "mean_difference": 0.075, "mean_absolute_difference_as_percent_of_the_mean_size": 4.9}}}, {"quantity": "the largest rise on the whole way from the reactants to the products, any desorption included, in eV", "methods_and_checks": ["Plane-wave PAW DFT on slabs in VASP 6.6.1, with no zero-point terms. A learned potential proposed the structures, r²SCAN+rVV10 converged them, and any other method is a single point on those. Where 17 saddles from the same search were set against experiments, mostly for small molecules on silicon and metals, r²SCAN+rVV10's energy from the gas was off by 0.38 eV on average (70% of their mean size), and too low in 16. Against seven measured activation energies of eliminations from silanes, halodisilanes and germanes in the gas, r²SCAN+rVV10 with zero-point terms was off by 0.18 eV on average (8%), and missed our mark on the changes between like reactions (0.28 eV off, or about 100% of their mean size). On those molecules ωB97M-V (7%) and CCSD(T) (5%) met our marks. The highest step of one atom's removal didn't predict the measured activation energies of eight whole etches of Si and SiO₂, and missed our mark. Three of those, all by halogens or their atoms, had a stage for which no path to a stable product was found, and the other five were off by 0.8 eV on average (about 80%). These checks, and any counts of repeated searches, are from calculations in our DFT code, another code. The quickest 26 of 28 steps that were searched afresh in both codes had the same sort of outcome, though in one a search found only a part of the path. Their r²SCAN+rVV10 barriers and other energies differed by a mean 0.018 eV (under 2%), and by at most 0.05 eV but for two reaction energies (0.13 and 0.28 eV), whose searches probably found different products. The other 2 weren't compared. RPBE has no dispersion term, so can put a state that dispersion binds, as it does a large adsorbed molecule, far too high. The methods' agreement is therefore also counted without it. A value “on a cluster” is a hybrid's on the slab, corrected to the named method on a cluster that is cut from it, and so isn't independent of that hybrid's."], "agreement": {"margin": 0.03, "all methods but RPBE and ωB97M-V on a cluster": {"on_each_pair's_order": {"agree": 0, "disagree": 0, "too_close_to_tell": 1}}, "all methods": {"on_each_pair's_order": {"agree": 0, "disagree": 0, "too_close_to_tell": 1}}, "HSE06-D3(BJ) against r²SCAN+rVV10": {"on_each_pair's_order": {"agree": 0, "disagree": 0, "too_close_to_tell": 1}, "mean_difference": 0.02, "mean_absolute_difference_as_percent_of_the_mean_size": 1.3}, "rev-vdW-DF2 against r²SCAN+rVV10": {"on_each_pair's_order": {"agree": 0, "disagree": 0, "too_close_to_tell": 1}, "mean_difference": -0.065, "mean_absolute_difference_as_percent_of_the_mean_size": 4.2}, "RPBE against r²SCAN+rVV10": {"on_each_pair's_order": {"agree": 0, "disagree": 0, "too_close_to_tell": 1}, "mean_difference": 0.135, "mean_absolute_difference_as_percent_of_the_mean_size": 8.7}, "ωB97M-V on a cluster against r²SCAN+rVV10": {"on_each_pair's_order": {"agree": 0, "disagree": 0, "too_close_to_tell": 1}, "mean_difference": 0.075, "mean_absolute_difference_as_percent_of_the_mean_size": 4.9}}}, {"quantity": "the saddle's energy from the gas, in eV", "methods_and_checks": ["Plane-wave PAW DFT on slabs in VASP 6.6.1, with no zero-point terms. A learned potential proposed the structures, r²SCAN+rVV10 converged them, and any other method is a single point on those. Where 17 saddles from the same search were set against experiments, mostly for small molecules on silicon and metals, r²SCAN+rVV10's energy from the gas was off by 0.38 eV on average (70% of their mean size), and too low in 16. Against seven measured activation energies of eliminations from silanes, halodisilanes and germanes in the gas, r²SCAN+rVV10 with zero-point terms was off by 0.18 eV on average (8%), and missed our mark on the changes between like reactions (0.28 eV off, or about 100% of their mean size). On those molecules ωB97M-V (7%) and CCSD(T) (5%) met our marks. The highest step of one atom's removal didn't predict the measured activation energies of eight whole etches of Si and SiO₂, and missed our mark. Three of those, all by halogens or their atoms, had a stage for which no path to a stable product was found, and the other five were off by 0.8 eV on average (about 80%). These checks, and any counts of repeated searches, are from calculations in our DFT code, another code. The quickest 26 of 28 steps that were searched afresh in both codes had the same sort of outcome, though in one a search found only a part of the path. Their r²SCAN+rVV10 barriers and other energies differed by a mean 0.018 eV (under 2%), and by at most 0.05 eV but for two reaction energies (0.13 and 0.28 eV), whose searches probably found different products. The other 2 weren't compared. RPBE has no dispersion term, so can put a state that dispersion binds, as it does a large adsorbed molecule, far too high. The methods' agreement is therefore also counted without it. A value “on a cluster” is a hybrid's on the slab, corrected to the named method on a cluster that is cut from it, and so isn't independent of that hybrid's."], "agreement": {"margin": 0.03, "all methods but RPBE and ωB97M-V on a cluster": {"on_each_pair's_order": {"agree": 1, "disagree": 0}}, "all methods": {"on_each_pair's_order": {"agree": 1, "disagree": 0}}, "HSE06-D3(BJ) against r²SCAN+rVV10": {"on_each_pair's_order": {"agree": 1, "disagree": 0}, "mean_difference": 0.055, "mean_absolute_difference_as_percent_of_the_mean_size": 4.7}, "rev-vdW-DF2 against r²SCAN+rVV10": {"on_each_pair's_order": {"agree": 1, "disagree": 0}, "mean_difference": -0.025, "mean_absolute_difference_as_percent_of_the_mean_size": 2.1}, "RPBE against r²SCAN+rVV10": {"on_each_pair's_order": {"agree": 1, "disagree": 0}, "mean_difference": 0.445, "mean_absolute_difference_as_percent_of_the_mean_size": 38.2}, "ωB97M-V on a cluster against r²SCAN+rVV10": {"on_each_pair's_order": {"agree": 1, "disagree": 0}, "mean_difference": 0.105, "mean_absolute_difference_as_percent_of_the_mean_size": 9.0}}}, {"quantity": "the adsorption energy, in eV", "methods_and_checks": ["Plane-wave PAW DFT on slabs in VASP 6.6.1, with no zero-point terms. A learned potential proposed the structures, r²SCAN+rVV10 converged them, and any other method is a single point on those. Where 17 saddles from the same search were set against experiments, mostly for small molecules on silicon and metals, r²SCAN+rVV10's energy from the gas was off by 0.38 eV on average (70% of their mean size), and too low in 16. Against seven measured activation energies of eliminations from silanes, halodisilanes and germanes in the gas, r²SCAN+rVV10 with zero-point terms was off by 0.18 eV on average (8%), and missed our mark on the changes between like reactions (0.28 eV off, or about 100% of their mean size). On those molecules ωB97M-V (7%) and CCSD(T) (5%) met our marks. The highest step of one atom's removal didn't predict the measured activation energies of eight whole etches of Si and SiO₂, and missed our mark. Three of those, all by halogens or their atoms, had a stage for which no path to a stable product was found, and the other five were off by 0.8 eV on average (about 80%). These checks, and any counts of repeated searches, are from calculations in our DFT code, another code. The quickest 26 of 28 steps that were searched afresh in both codes had the same sort of outcome, though in one a search found only a part of the path. Their r²SCAN+rVV10 barriers and other energies differed by a mean 0.018 eV (under 2%), and by at most 0.05 eV but for two reaction energies (0.13 and 0.28 eV), whose searches probably found different products. The other 2 weren't compared. RPBE has no dispersion term, so can put a state that dispersion binds, as it does a large adsorbed molecule, far too high. The methods' agreement is therefore also counted without it. A value “on a cluster” is a hybrid's on the slab, corrected to the named method on a cluster that is cut from it, and so isn't independent of that hybrid's."], "agreement": {"margin": 0.03, "all methods but RPBE and ωB97M-V on a cluster": {"on_each_pair's_order": {"agree": 1, "disagree": 0}}, "all methods": {"on_each_pair's_order": {"agree": 1, "disagree": 0}}, "HSE06-D3(BJ) against r²SCAN+rVV10": {"on_each_pair's_order": {"agree": 1, "disagree": 0}, "mean_difference": 0.03, "mean_absolute_difference_as_percent_of_the_mean_size": 7.9}, "rev-vdW-DF2 against r²SCAN+rVV10": {"on_each_pair's_order": {"agree": 1, "disagree": 0}, "mean_difference": 0.035, "mean_absolute_difference_as_percent_of_the_mean_size": 9.2}, "RPBE against r²SCAN+rVV10": {"on_each_pair's_order": {"agree": 1, "disagree": 0}, "mean_difference": 0.365, "mean_absolute_difference_as_percent_of_the_mean_size": 96.1}, "ωB97M-V on a cluster against r²SCAN+rVV10": {"on_each_pair's_order": {"agree": 1, "disagree": 0}, "mean_difference": 0.035, "mean_absolute_difference_as_percent_of_the_mean_size": 9.2}}}, {"quantity": "the reaction energy, in eV"}]}